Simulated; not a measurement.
{"material": "amorphous Si₅₄Al₄₆ oxide", "nominal_atomic_percent": {"Al": 16.61, "O": 63.9, "Si": 19.49}, "how_its_cells_were_made": "The learned potential PET-MAD-S 1.6 cooled 6 melts of about 97 atoms (starting temperature 3800 to 4200 K) at 84 to 92 K/ps, with its pressure corrected to DFT's, to 45% of their starting temperature, and then to 300 K in a few ps. VASP, in r²SCAN+rVV10 without spin, then relaxed each glass's atoms and volume at 0 K. Springs kept the hot anions from pairing. So fast a quench leaves more disorder than a real glass has, and the composition may really crystallise or unmix.", "cells": 6, "density": {"method": "The volume that VASP's r²SCAN+rVV10 gave after the learned potential's quench.", "known_error": "It was 4% from the measured density (root mean square) in 45 oxide glasses and dense films.", "g_per_cm3": 2.59}, "thermal_conductivity": {"method": "Calculated by the harmonic theory of Allen and Feldman, in r²SCAN+rVV10 without spin, by our plane-wave PAW DFT code. That relaxed each cell's atoms again at its volume, to 0.003 eV/Å, and found its force constants by perturbation theory, at 500 eV and Γ. They were interpolated to 4×4×4 wavevectors, with the long-ranged forces of the Born charges. A mode's diffusivity sums its couplings to the others by the heat flux, and we gave that sum's delta function a Gaussian's standard deviation of 1.5 to 1.6 meV, which is four spacings of the lower half of the modes. The modes have Bose–Einstein statistics, and the structure is frozen at every temperature. Anharmonicity, the long free paths of sound waves, any electrons' heat and a film's interfaces are left out.", "known_error": "It usually reads low, and it failed its check on films. For about 55 bulk oxide glasses at room temperature, it gave a median 0.8 of the measured value, and 0.65 to 1.1 for eight in ten. About a quarter of those were measured as diffusivities, which we multiplied by our own heat capacities. For 19 oxide and nitride films the median was 0.8 too, but that range was 0.5 to 1.6, and it predicted the changes between one laboratory's films no better than assuming none. In–Zn and In–Ga–Zn oxides read 0.45 to 0.75, and no oxide of Hf or Zr could be checked. Other temperatures are nearly unchecked, and the cold values can be much lower still, as Si₃N₄'s was at 100 K.", "numerical_tests": "In tests on three to fourteen oxide cells each, other k-points, a higher cutoff or HSE06 moved the value at 300 K by under 2%. Twice the atoms moved Al₂O₃'s by 2%, and SiO₂'s by −1 ± 8%. VASP's force constants, with our own sum, agreed within 3% in two cells.", "at_300_k_w_per_m_k": 0.997, "its_standard_error_over_the_cells": 0.02, "by_cell_at_300_k_w_per_m_k": {"1": 1.03, "2": 0.94, "3": 0.957, "4": 1.0, "5": 1.02, "6": 1.04}, "thermal_diffusivity_at_300_k_mm2_per_s": 0.508, "by_temperature_w_per_m_k": {"100 K": 0.453, "150 K": 0.658, "200 K": 0.807, "250 K": 0.916, "300 K": 0.997, "400 K": 1.11, "500 K": 1.17, "600 K": 1.22}}, "minimum_thermal_conductivity": {"method": "Cahill and Pohl's formula, for comparison, with the speeds of sound from Voigt's averages of VASP's r²SCAN+rVV10 elastic constants. For those a learned potential proposed how the ions follow a strain.", "known_error": "For about 75 oxides and nitrides, the value at 300 K was a median 1.0 times the measured one, and 0.7 to 1.6 for eight in ten. Such cells' Young's moduli average about a fifth under the measured ones, so the speeds are probably a tenth low.", "longitudinal_and_transverse_speeds_km_per_s": [6.23, 3.6], "at_300_k_w_per_m_k": 1.1, "at_high_temperature_w_per_m_k": 1.4}, "thermodynamics": {"method": "Our harmonic sums over the same r²SCAN+rVV10 modes of our DFT code, at constant volume.", "known_error": "They weren't checked against measurements. They leave out anharmonicity, expansion, the glass transition and the configurational entropy.", "heat_capacity_j_per_g_k": {"100 K": 0.253, "150 K": 0.412, "200 K": 0.549, "250 K": 0.664, "300 K": 0.758, "400 K": 0.898, "500 K": 0.99, "600 K": 1.05}, "vibrational_entropy_at_300_k_j_per_k_and_mole_of_atoms": 13.9, "zero_point_energy_mev_per_atom": 98.7}, "vibrations": {"method": "Our sums over the same harmonic r²SCAN+rVV10 modes and Allen–Feldman diffusivities of our DFT code, with the cells pooled. A participation ratio is 1 where all atoms share a mode's energy equally.", "known_error": "They weren't checked against measurements. In four cells of various glasses, VASP's wavenumbers agreed within about 5 cm⁻¹ (root mean square). So small a cell describes the lowest band poorly, and overstates a localised mode's participation ratio.", "columns": ["per cent of the modes", "their mean diffusivity in mm²/s", "per cent of the conductivity at 300 K", "their mean participation ratio at Γ", "per cent of the infrared intensity at Γ, by the Born charges of every cell"], "by_wavenumber_per_cm": {"0 to 100": [4.5, 0.967, 13.8, 0.46, 0.3], "100 to 200": [11.7, 0.711, 25.6, 0.49, 1.1], "200 to 300": [13.2, 0.587, 22.1, 0.47, 2.6], "300 to 400": [13.5, 0.468, 16.1, 0.47, 6.6], "400 to 500": [11.0, 0.365, 8.9, 0.46, 9.3], "500 to 600": [8.1, 0.33, 5.0, 0.37, 6.8], "600 to 700": [7.5, 0.313, 3.6, 0.33, 9.1], "700 to 800": [8.0, 0.26, 2.5, 0.3, 9.6], "800 to 900": [5.6, 0.18, 1.0, 0.19, 11.5], "900 to 1000": [4.2, 0.098, 0.3, 0.08, 9.4], "1000 to 1100": [6.6, 0.173, 0.6, 0.15, 18.8], "1100 to 1200": [4.8, 0.247, 0.5, 0.12, 12.3], "1200 to 1300": [1.3, 0.157, 0.1, 0.04, 2.5], "1300 to 1400": [0.1, 0.063, 0.0, 0.02, 0.2]}}, "dielectric_response": {"method": "Perturbation theory in r²SCAN+rVV10 by our DFT code, on a shifted 2×2×2 mesh, with the ions' part from the harmonic modes at Γ. One soft mode can dominate that part in a cell, so these are medians over every cell.", "known_error": "These weren't themselves checked against measurements. In 356 oxide cells both constants were a median 2% above those of a method in VASP, whose static constant erred by about 25% against measured oxides. That one was 1.6 to 1.8 times too high for five of nine films with much La or Zr, and only 0.4 to 0.6 of the four highest measured constants, those of Nb₂O₅, SrTa₂O₆, LaLuO₃ and a bismuth borate.", "electronic_dielectric_constant": 2.42, "static_dielectric_constant": 5.77, "mean_born_charges_e": {"Al": 2.73, "O": -1.67, "Si": 3.16}}, "run_times": ["r²SCAN+rVV10 relaxation, perturbation theory with a field and Allen–Feldman sums in our DFT code, 6 runs (97 atoms): 324 to 413 s each on 16 vCPUs (AMD EPYC)."]}